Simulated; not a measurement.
{"formula": "Cs3Tl(SeO3)2", "space_group": "P-3m1", "property": "refractive index and optical absorption", "method": {"name": "r²SCAN by independent particles, moved to HSE06's gap, without excitons, local fields, phonons or spin–orbit coupling", "program": "dft", "known_error": "In our tests on 54 crystals with direct gaps over 1.2 eV, it missed the refractive index measured below the gap by 3% on average, while Abbe numbers were about a quarter too high, and absorption near the edge was often only half the measured."}, "notes": ["Local fields, which are strong in a molecule or a molecular ion, would lower the index most along its bonds, and can halve the birefringence. If p, d or f levels of Tl form a band edge, spin–orbit coupling mixes them, which can shrink the spread between polarisations.", "The onsets share the error of HSE06's gap. In our tests on 56 compounds of Tl, Pb or Bi, HSE06 without spin–orbit coupling missed the measured gap by 0.5 eV on average, and was usually too wide.", "The remaining notes are on the crystal's structure and ground state.", "The gap in r²SCAN is typically 20 to 30% too narrow, by our tests.", "With spin–orbit coupling a gap in r²SCAN is usually too narrow, so it needn't be nearer the real one than the gap without."], "caution": "Some of these results are doubtful; see the notes after them.", "values": {"refractive_index_at_long_wavelengths": 1.79, "electronic_permittivity": 3.22, "refractive_index_at_589_nm": 1.84, "refractive_index_at_589_nm_by_polarisation": {"across c": 1.87, "along c": 1.77}, "birefringence_at_long_wavelengths": 0.091, "birefringence_at_589_nm": 0.101, "abbe_number": 25, "onset_of_direct_absorption_at_1_per_μm_eV": 4.04, "onset_above_band_gap_eV": 0.02, "onset_of_direct_absorption_at_10_per_μm_eV": 4.65, "direct_absorption_at_589_nm_per_μm": 0, "efficiency_of_an_ideal_solar_cell_0.5_μm_thick_by_direct_absorption_percent": 0.0}, "structure": {"cell": {"a": 6.481, "c": 7.887}, "sites": [["Cs", "1a", 0, 0, 0], ["Cs", "2d", "1/3", "2/3", 0.3473], ["Tl", "1b", 0, 0, 0.5], ["Se", "2d", "1/3", "2/3", 0.8097], ["O", "6i", 0.1958, 0.8042, 0.7195]], "relaxed_in": "r²SCAN", "starting_structure": "a guess, made by putting other elements into another crystal's structure, and relaxing or resizing it with learned potentials"}, "ground_state": {"method": "r²SCAN", "program": "dft", "energy_above_hull_meV_per_atom": 3, "magnetic_order": "none"}, "notes_on_the_results": {"notes": ["Every transition is moved up by 0.72 eV, which makes the least direct gap 4.02 eV, as in HSE06. That is also its band gap.", "The transition across r²SCAN's least direct gap, at A, is allowed: its Kane energy 2|p|²/m is 2.96 eV, as a mean over polarisations (4.4 across c and 0.00 along c). That is summed over the 2 transitions within about 0.03 eV of the lowest.", "Some polarisation reaches 1 per μm at 4.03 eV, and at 4.26 eV all of them do, a spread of 0.23 eV. By axis, it is first reached at 4.03 eV across c and 4.26 eV along c.", "Up to 11 eV, the mean ε₂, smoothed by 0.1 eV, has peaks of 3.4 at 5.7 eV, 2.4 at 6.6 eV, 2.4 at 8.3 eV and 3.2 at 10.2 eV.", "Spin–orbit coupling, which is left out, narrows the least direct gap by 0.45 eV, and may move the onsets by as much."]}, "run_times": {"this_property": ["HSE06 single point (12 atoms, 18 k-points): 9 s on 16 vCPUs (Intel Xeon).", "r²SCAN single point with independent-particle optics (12 atoms, 72 k-points, 108 bands, k·p interpolation between the k-points): 33 s on 4 vCPUs (Intel Xeon).", "r²SCAN single point with independent-particle optics (12 atoms, 72 k-points, 1 k-point for the optics, 24 empty bands): 13 s on 4 vCPUs (Intel Xeon).", "Together these used 5.5 vCPU-minutes."]}}